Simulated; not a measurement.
{"formula": "Li4TaNb3O12", "space_group": "R3", "property": "band gap under pressure", "method": {"name": "r²SCAN, from cells of slightly less and more volume with the shape and atoms relaxed, at 0 K", "program": "dft", "known_error": "In our tests of r²SCAN on nine mostly stiff crystals without moments, the gap's dE/d ln V was on average 1.0 eV from the measured one and its dE/dP 7 meV per GPa, though a soft crystal's error per GPa can be many times that."}, "notes": ["The slopes leave out spin–orbit coupling, which can change them.", "The remaining notes are on the crystal's structure and ground state.", "In a wide-gap oxide of Ti, V, Nb, Ta, Mo or W, the gap in r²SCAN is typically 0 to 15% below the measured edge of absorption, by our tests."], "structure": {"cell": {"a": 5.137, "c": 27.725}, "sites": [["Li", "3a", 0, 0, 0], ["Li", "3a", 0, 0, 0.248], ["Li", "3a", 0, 0, 0.4984], ["Li", "3a", 0, 0, 0.7486], ["Ta", "3a", 0, 0, 0.3573], ["Nb", "3a", 0, 0, 0.1076], ["Nb", "3a", 0, 0, 0.6077], ["Nb", "3a", 0, 0, 0.8577], ["O", "9b", 0.0099, 0.3783, 0.4732], ["O", "9b", 0.0105, 0.6318, 0.723], ["O", "9b", 0.0101, 0.6316, 0.2232], ["O", "9b", 0.0108, 0.3799, 0.9732]], "relaxed_in": "r²SCAN", "starting_structure": "an ordered model of a disordered alloy, made by putting other elements into a structure from the Materials Project or the Crystallography Open Database and relaxing it with the learned potential PET-OMat"}, "values": {"gap_slope_with_pressure_meV_per_GPa": 8.4, "gap_slope_with_log_volume_eV": -1.01, "least_direct_gap_slope_with_log_volume_eV": null, "hydrostatic_bulk_modulus_GPa": 120}, "ground_state": {"method": "r²SCAN", "program": "dft", "energy_above_hull_meV_per_atom": 1, "band_gap_eV": 4.0, "band_gap_with_spin_orbit_eV": 3.95, "magnetic_order": "none"}, "notes_on_the_results": {"notes": ["With 2% less and more volume (steps of 0.02 in ln V), and the shape and atoms relaxed, the pressure changes by +2.54 and −2.27 GPa, which is a bulk modulus of 120 GPa. Each 1% of volume changes a by 0.37% and c by 0.26%.", "The r²SCAN gap changes by +22 meV when squeezed and by −19 meV when stretched, so dE/d ln V is −1.01 eV and dE/dP is 8.4 meV per GPa.", "The least direct gap is given no slope, since the cell folds the bands of a smaller one."]}, "run_times": {"this_property": ["r²SCAN relaxation in a fixed cell, 5 runs (20 atoms, 242 k-points): from 13 s (2 steps) to 35 s (8 steps) on 16 vCPUs (AMD EPYC), summing to 2.0 min.", "r²SCAN single point with band energies, 3 runs (20 atoms, 49 k-points, bands at 36 k-points): 11 to 15 s each on 4 vCPUs (AMD EPYC), summing to 37 s.", "Together these used 34 vCPU-minutes."]}}